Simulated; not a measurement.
{"formula": "La4Ti5Si4O22", "space_group": "C2/m", "property": "dielectric response", "method": {"name": "r²SCAN+U (U = 1.4 eV on Ti) finite displacements for the vibrations and the Born charges, by forces and Berry phases, and PBEsol+U (U = 4 eV on Ti) perturbation theory for the electronic permittivity, at 0 K, in its magnetic order and averaged over that order's domains", "program": "dft", "known_error": "In our tests on magnetic insulators, nearly all with a U, PBEsol's electronic permittivity on its own structures was typically 17% above the measured one (17 crystals, whose mean errors ran from 5 to 40%), and in CrN, where it stood in as it does here, both permittivities were about 35% above those of one measured film."}, "notes": ["The indices and the reflectance, at normal incidence, hold well below the gap and above the vibrations, and the polarisability is by Clausius and Mossotti's relation. A single permittivity is a mean over directions, and the single index and the reflectance follow from the mean electronic permittivity. The principal indices are listed lowest first, and the birefringence is their spread.", "Tensors have x along a and y in the plane of a and b, and a Born tensor is that of the atom at its site's listed position, with a row for each direction of the field. An element's sites are numbered in the structure's order.", "The listed frequencies are harmonic, at Γ and transverse, with each degenerate set given once. Stability away from Γ wasn't calculated.", "The remaining notes are on the crystal's structure and ground state.", "r²SCAN+U can choose the wrong magnetic order, or give one to a crystal that really has none.", "A U can give moments to a compound with one d electron that really has none, as it does the metal SrVO₃, and VO₂, whose ions really pair."], "caution": "Some of these results are doubtful; see the notes after them.", "structure": {"cell": {"a": 13.616, "b": 5.727, "c": 11.164, "beta": 100.71}, "sites": [["La", "4i", 0.1432, 0, 0.2585], ["La", "4i", 0.4298, 0, 0.2544], ["Ti", "2a", 0, 0, 0], ["Ti", "2b", 0, 0.5, 0], ["Ti", "2c", 0, 0, 0.5], ["Ti", "4e", 0.25, 0.25, 0], ["Si", "4i", 0.2038, 0, 0.7294], ["Si", "4i", 0.3608, 0, 0.544], ["O", "4i", 0.0901, 0, 0.6584], ["O", "4i", 0.1498, 0, 0.0214], ["O", "4i", 0.2806, 0, 0.6356], ["O", "4i", 0.3116, 0, 0.4031], ["O", "4i", 0.3592, 0, 0.0262], ["O", "8j", 0.0218, 0.2563, 0.1311], ["O", "8j", 0.0709, 0.2683, 0.4131], ["O", "8j", 0.2245, 0.2347, 0.8117]], "relaxed_in": "r²SCAN+U (U = 1.4 eV on Ti)", "starting_structure": "a calculated one from the Materials Project"}, "values": {"static_permittivity": 23.5, "electronic_permittivity": 4.64, "ionic_permittivity": 18.9, "refractive_index": 2.15, "principal_refractive_indices": [2.062, 2.142, 2.251], "birefringence": 0.19, "reflectance_below_the_gap": 0.134, "electronic_polarisability_Å3_per_formula_unit": 55.9, "static_permittivity_tensor": [[19.2, 0, -0.2], [0, 37.2, 0], [-0.2, 0, 14.2]], "electronic_permittivity_tensor": [[4.59, 0, 0.03], [0, 5.07, 0], [0.03, 0, 4.25]], "born_charges_e": [{"site": "La1", "mean": 4.22, "tensor": [[4.47, 0, 0.19], [0, 3.7, 0], [0.49, 0, 4.49]]}, {"site": "La2", "mean": 4.21, "tensor": [[4.17, 0, -0.24], [0, 3.96, 0], [-0.58, 0, 4.5]]}, {"site": "Ti1", "mean": 1.62, "tensor": [[5.36, 0, 0.09], [0, -2.66, 0], [0.22, 0, 2.15]]}, {"site": "Ti2", "mean": 7.55, "tensor": [[6.55, 0, -0.44], [0, 12.64, 0], [-0.44, 0, 3.45]]}, {"site": "Ti3", "mean": 3.85, "tensor": [[3.06, 0, 0.77], [0, 3.38, 0], [0.41, 0, 5.12]]}, {"site": "Ti4", "mean": 3.59, "tensor": [[3.67, 0.25, 0.03], [0.2, 3.99, -0.28], [-0.01, -0.36, 3.1]]}, {"site": "Si1", "mean": 3.57, "tensor": [[3.54, 0, -0.08], [0, 3.59, 0], [0.32, 0, 3.58]]}, {"site": "Si2", "mean": 3.53, "tensor": [[3.14, 0, -0.02], [0, 3.35, 0], [0.09, 0, 4.11]]}, {"site": "O1", "mean": -2.25, "tensor": [[-2.22, 0, -1.07], [0, -1.68, 0], [-1.02, 0, -2.85]]}, {"site": "O2", "mean": -2.58, "tensor": [[-3.92, 0, 0.11], [0, -2.45, 0], [-0.01, 0, -1.38]]}, {"site": "O3", "mean": -2.11, "tensor": [[-2.63, 0, 1.12], [0, -1.51, 0], [0.96, 0, -2.2]]}, {"site": "O4", "mean": -2.21, "tensor": [[-2.14, 0, -0.22], [0, -1.32, 0], [-0.32, 0, -3.16]]}, {"site": "O5", "mean": -2.66, "tensor": [[-4.2, 0, 0.03], [0, -2.29, 0], [0.03, 0, -1.49]]}, {"site": "O6", "mean": -2.58, "tensor": [[-1.94, 0.66, 0.01], [0.59, -3.32, -1.32], [0.03, 0.16, -2.49]]}, {"site": "O7", "mean": -2.19, "tensor": [[-1.86, -0.45, 0.01], [-0.39, -2.53, -0.12], [0.04, -0.02, -2.2]]}, {"site": "O8", "mean": -2.13, "tensor": [[-1.89, -0.08, -0.05], [-0.08, -2.16, -0.31], [-0.1, -0.35, -2.34]]}], "infrared_active_frequencies_cm-1": [65, 85, 85, 107, 110, 118, 143, 143, 152, 163, 168, 169, 178, 207, 215, 219, 236, 248, 249, 257, 264, 269, 286, 291, 296, 309, 312, 332, 339, 355, 358, 364, 373, 391, 396, 425, 436, 439, 449, 468, 471, 477, 481, 498, 509, 536, 547, 576, 606, 668, 846, 873, 914, 924, 983, 1034, 1148], "permittivity_that_each_adds": [1.19, 0.34, 3.51, 0.05, 0.04, 0.04, 0.31, 0.24, 0.97, 1.98, 0.15, 0.95, 0.08, 0.51, 0.11, 0.44, 0.54, 0.08, 0.14, 0.36, 0.82, 0.0, 0.34, 0.23, 0.05, 0.19, 0.35, 0.83, 0.33, 1.61, 0.24, 0.05, 0.05, 0.02, 0.21, 0.05, 0.0, 0.02, 0.03, 0.26, 0.01, 0.01, 0.02, 0.33, 0.03, 0.1, 0.05, 0.09, 0.07, 0.0, 0.06, 0.1, 0.07, 0.08, 0.03, 0.08, 0.06], "other_optical_frequencies_cm-1": [51, 87, 94, 117, 120, 127, 145, 166, 173, 176, 179, 218, 228, 251, 273, 275, 307, 324, 334, 338, 354, 362, 388, 390, 416, 418, 429, 442, 466, 476, 512, 514, 537, 540, 552, 565, 658, 674, 859, 876, 926, 940, 999, 1051, 1143], "highest_polar_longitudinal_frequency_cm-1": 1181}, "ground_state": {"method": "r²SCAN+U", "program": "dft", "energy_above_hull_meV_per_atom": 0, "magnetic_order": "ferrimagnetic", "kind_of_order_is_decided_in_this_method": false}, "notes_on_the_results": {"notes": ["Perturbation theory here doesn't take r²SCAN with spin, so the electronic permittivity is PBEsol+U's, on the same structure. HSE06 gave no electronic permittivity. In HSE06 this magnet came out with no gap, or almost none. Its states weren't searched in that functional, so that needn't be the lowest. So PBEsol stood in for HSE06, with a U of 4 eV on Ti. In our tests PBEsol+U's value was 8 to 34% above HSE06's in seven magnets, and 81% in one with a narrow gap, so it doesn't compare well with another crystal's in HSE06.", "Of the 18.9 that the ions add to the mean permittivity, 3.51 comes from the vibration at 85 cm⁻¹ (kinetic energy 60% La and 28% O), 1.98 from that at 163 cm⁻¹ (56% O and 41% Ti) and 1.61 from that at 355 cm⁻¹ (73% O and 26% Ti). The lowest vibration that adds 0.1 or more is at 65 cm⁻¹ (51% La and 34% O), and adds 1.19. The polar vibrations' mean frequency, weighted by what each adds and taken over inverse squares, is 131 cm⁻¹.", "The lowest optical vibration's kinetic energy is 61% La and 38% O, and the highest one's 82% O and 17% Si.", "With so narrow a gap the electronic permittivity can be far off.", "The structure's symmetry forbids piezoelectricity.", "For comparison, the crystal was relaxed again and calculated wholly in PBEsol, with a U of 4 eV on Ti. Its volume there is 0.4% smaller. That gives a mean electronic permittivity of 4.52 and a static one of 24.2, with the lowest vibration at 36 cm⁻¹. That relaxation, and any run in PBEsol with phonons or Berry phases, count in this record's times, but not in its values.", "The remaining notes are on the crystal's structure and ground state.", "The magnetic order is undecided, since the lowest states are too close to rank with confidence."]}, "run_times": {"this_property": ["r²SCAN+U finite-difference Γ-point phonons with their ground state (35 atoms, 100 k-points, spin-polarised): 3.6 h on 16 vCPUs (AMD EPYC).", "r²SCAN+U single point with Berry-phase polarisation, 106 runs (35 atoms, 140 k-points, spin-polarised): 6.8 to 15 min each on 16 vCPUs (AMD EPYC), summing to 17 h.", "HSE06 single point (35 atoms, 24 k-points, spin-polarised): 75 min on 16 vCPUs (AMD EPYC).", "PBEsol+U single point, 4 runs (35 atoms, spin-polarised): from 14 s (24 k-points) to 45 s (100 k-points) on 16 vCPUs (AMD EPYC), summing to 1.9 min.", "PBEsol+U search for the lowest filling of the orbitals (35 atoms, 6 k-points, spin-polarised, light settings): 2.8 min on 4 vCPUs (AMD EPYC).", "PBEsol+U single point with band energies, 4 runs (35 atoms, 100 k-points, spin-polarised): from 55 s (bands at 29 k-points) to 84 s (bands at 109 k-points) on 16 vCPUs (AMD EPYC), summing to 4.6 min.", "PBEsol+U DFPT permittivity and Born charges with their ground state (35 atoms, 72 k-points, 480-point k-mesh for the field's response in a reduced basis, spin-polarised): 47 min on 32 vCPUs (Intel Xeon).", "PBEsol+U relaxation (35 atoms, 24 k-points, spin-polarised, 8 steps): 39 s on 16 vCPUs (AMD EPYC).", "PBEsol+U DFPT Γ-point phonons, permittivity and Born charges with their ground state (35 atoms, 72 k-points, 96-point k-mesh for the field's response in a reduced basis, spin-polarised): 3.4 h on 32 vCPUs (AMD EPYC).", "Together these used 485 vCPU-hours."]}}